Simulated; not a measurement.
{"title": "The resistivity that dilute Mo adds to TiSi2", "method": "Plane-wave PAW DFT in our DFT code, at 570 eV with a Fermi–Dirac smearing of 0.1 eV. In a small cell of 96 sites, r²SCAN relaxed each defect from one or more shaken starts with no symmetry, and the lowest end was searched for lower electronic and magnetic states in each functional but LAK, which is run without spin, and only where r²SCAN finds no moment. A moment that gains under 0.01 eV is dropped. That form, and up to two within 0.2 eV of it, were then relaxed with their symmetry held in a large cell of 192 sites at the crystal's own lattice, which chose between them. The resistivity is that of a lone defect in the infinite metal, to all orders in the large cell's self-consistent potential (on 3×3×3 k-points), and is averaged over its equivalent sites and orientations. One at.% is one defect for each 100 of the crystal's atoms. PBEsol, RPBE and LAK take the same structure, scaled to their own volume of the crystal. It's the cold, dilute limit, with no phonons, clusters or Kondo effect, and with no spin–orbit coupling unless that is named.", "our tests": "In our r²SCAN tests on about ten symmetric defects in six good metals, a denser mesh or a smearing of 0.04 eV changed the resistivity by at most 2%, and a cell of half the size by at most 4% (or 5% for one very weak scatterer). On 28 impurities' places, about twice as many fresh starts of the same kinds found nothing lower by more than about 0.01 eV, but other kinds of start often did. The functionals' spread is no bound on the error. Where H, B, C, N, O, F, P, S, Cl or Ar stands for a host atom, it was also searched from farther off that site. That found a lower form or pair at about one site in five, as their records say. Other guests had that search only in a few roomy hosts. About 600 of the searched sites also had a wider search in VASP, which led to a still lower form or pair at about 4% of them, so some of the rest probably have one too.", "lab check": "This method passed its lab check on elemental metals. The main method differed from the measured residual resistivities of 67 solutes and vacancies, in 12 elemental metals, by 30% on average, where our limit for passing is 35%. The 6 vacancies were off by a factor of 1.6 on average (5 too high), and the 12 solutes in cobalt by a factor of 1.6 on average (11 too low). The worst was a magnetic solute, too low by a factor of 4.9 in r²SCAN, but within a quarter in three other functionals. The main method differed from 6 less certain values, among them Ru's only two, by a factor of 2.3 on average. We found no measurement for Rh, Ir or a compound.", "host": {"formula": "TiSi2", "structure": "C54", "space group": "Fddd (70)", "a, b and c in r²SCAN, Å": [4.779, 8.229, 8.523]}, "defects": [{"defect": "Mo on the Ti site", "the added resistivity in the dilute limit, in µΩ·cm per at.%, as a mean over directions": {"r²SCAN": 7.12, "PBEsol": 6.88, "RPBE": 7.18, "LAK": 7.21}, "the methods' range, as % of their mean": 5, "that resistivity along each axis, in r²SCAN": {"a": 6.82, "b": 7.0, "c": 7.53}, "that resistivity from the small cell, in r²SCAN": {"relaxed": 7.15, "with the host's atoms left on their sites": 7.02}, "the relaxed defect, in r²SCAN": {"nearest atoms' distances from it, Å (and those of their sites in the perfect crystal)": ["4 Si at 2.55 (2.55)", "4 Si at 2.74 (2.74)", "2 Si at 2.77 (2.78)"], "largest move of a host atom, Å": 0.03, "swelling of the crystal at a fixed number of sites, Å³, from the stress": -2.9, "Bader charge, e": 0.22, "host atoms' median Bader charges, e": {"Ti": 1.25, "Si": -0.62}}, "search": {"starts": 1}}, {"defect": "Mo on the Si site", "the added resistivity in the dilute limit, in µΩ·cm per at.%, as a mean over directions": {"r²SCAN": 29.1, "PBEsol": 29.8, "RPBE": 29.6, "LAK": 28.2}, "the methods' range, as % of their mean": 5, "that resistivity along each axis, in r²SCAN": {"a": 28.5, "b": 27.3, "c": 31.6}, "that resistivity from the small cell, in r²SCAN": {"relaxed": 29.0, "with the host's atoms left on their sites": 28.6}, "the relaxed defect, in r²SCAN": {"nearest atoms' distances from it, Å (and those of their sites in the perfect crystal)": ["2 Ti at 2.57 (2.49)", "2 Si at 2.61 (2.59)", "1 Ti at 2.61 (2.52)", "2 Si at 2.67 (2.67)", "1 Si at 2.80 (2.93)", "2 Ti at 2.86 (2.87)", "2 Si at 2.98 (3.04)"], "largest move of a host atom, Å": 0.13, "distance from the site's middle, Å": 0.26, "swelling of the crystal at a fixed number of sites, Å³, from the stress": 5.6, "Bader charge, e": -0.15, "host atoms' median Bader charges, e": {"Ti": 1.25, "Si": -0.63}}, "search": {"starts": 1}, "doubts": ["Some of these results are doubtful; see the notes after them."], "notes_on_the_results": {"doubts": ["In r²SCAN it lies 0.7 eV above two separate defects, Mo on the Ti site and Ti on the Si site, so it's probably only metastable against parting into those."]}}], "where it sits": {"about": "Each place's energy over the lowest one's, in eV, with any host atom that it replaces returned to the crystal. Vibrations are left out, and this doesn't say how much dissolves. The energies depend on the host's chemical potentials, and are given at the two outer bounds, where one of its own point defects costs nothing. A compound that forms a second phase first can stop an eV or more short of either. A functional is left out if those defects lack it, or if in it they would form by themselves. A place that is lowest at both bounds is lowest at any composition, and otherwise these don't settle it.", "at the bound that is rich in Ti": {"on the Ti site": {"r²SCAN": 0.0, "PBEsol": 0.0, "RPBE": 0.0}, "on the Si site": {"r²SCAN": 0.71, "PBEsol": 0.67, "RPBE": 0.64}}, "at the bound that is rich in Si": {"on the Ti site": {"r²SCAN": 0.0, "PBEsol": 0.0, "RPBE": 0.0}, "on the Si site": {"r²SCAN": 6.2, "PBEsol": 5.97, "RPBE": 5.69}}, "halfway between those": {"on the Ti site": {"r²SCAN": 0.0, "PBEsol": 0.0, "RPBE": 0.0}, "on the Si site": {"r²SCAN": 3.45, "PBEsol": 3.32, "RPBE": 3.17}}}, "series": ["The resistivity of Mo in place of an atom in conductors for wiring", "The resistivity of foreign atoms on the Ti site of TiSi2", "The resistivity of foreign atoms on the Si site of TiSi2"], "structures, in r²SCAN": {"crystal": {"primitive vectors, Å": [[2.3894, 4.1146, 0.0], [-2.3894, 4.1146, 0.0], [2.3894, 0.0, 4.2614]], "atoms, Å": ["Ti 1.1947 6.172 2.1307", "Ti 0 4.1146 0", "Si 1.1947 0.7206 2.1307", "Si 1.1947 3.394 2.1307", "Si 0 1.3367 0", "Si 0 6.8926 0"], "supercell, in primitive vectors": [[2, 0, 2], [-4, 2, 2], [2, -4, -2]]}, "Mo on the Ti site": {"place in the crystal, Å": [1.195, 6.172, 2.131], "nearest atoms, from there": ["Mo 0 0 0", "Si 1.202 -0.75 -2.122", "Si -1.202 0.75 -2.122", "Si 1.202 0.75 2.122", "Si -1.202 -0.75 2.122", "Si 2.395 -1.34 0.01", "Si 2.395 1.34 -0.01", "Si -2.395 -1.34 -0.01", "Si -2.395 1.34 0.01", "Si 0 2.77 0", "Si 0 -2.77 0", "Ti 1.194 2.06 -2.133", "Ti -1.194 -2.06 -2.133", "Ti 1.194 -2.06 2.133", "Ti -1.194 2.06 2.133", "Si -1.192 3.388 -2.135", "Si 1.192 3.388 2.135", "Si -1.192 -3.388 2.135", "Si 1.192 -3.388 -2.135", "Si -3.582 -0.718 -2.133", "Si -3.582 0.718 2.132", "Si 3.582 0.718 -2.133", "Si 3.582 -0.718 2.132", "Si -0.006 -1.337 -4.261", "Si 0.006 1.337 -4.261", "Si 0.006 -1.337 4.261", "Si -0.006 1.337 4.261"]}, "Mo on the Si site": {"place in the crystal, Å": [1.195, 0.721, 2.131], "nearest atoms, from there": ["Mo 0 -0.255 0", "Si -1.157 0.655 -2.156", "Si 1.157 0.655 2.156", "Si 0 2.54 0", "Ti -1.228 -0.705 2.21", "Ti 1.228 -0.705 -2.21", "Ti 2.396 1.313 0.009", "Ti -2.396 1.313 -0.009", "Si 2.393 -1.443 -0.039", "Si -2.393 -1.443 0.039", "Ti 0 -2.867 0", "Si -1.153 -2.011 -2.111", "Si 1.153 -2.011 2.111", "Si -1.178 2.03 2.129", "Si 1.178 2.03 -2.129", "Ti -1.19 3.404 -2.131", "Ti 1.19 3.404 2.131", "Si -3.596 0.616 2.147", "Si 3.596 0.616 -2.147", "Ti 3.585 -0.728 2.132", "Ti -3.585 -0.728 -2.132", "Si -1.219 -3.525 2.159", "Si 1.219 -3.525 -2.159", "Ti -0.011 1.348 4.295", "Ti 0.011 1.348 -4.295", "Si 0.002 -1.438 4.293", "Si -0.002 -1.438 -4.293"]}}, "run_times": ["r²SCAN relaxation of the perfect crystal in our DFT code (6 atoms): 26 s on 8 vCPUs (AMD EPYC).", "r²SCAN relaxations from several starts, without symmetry, in our DFT code, 2 runs (96 atoms): 638 to 818 s each on 16 vCPUs (Intel Xeon 6975P-C).", "r²SCAN search for lower electronic states in our DFT code, 2 runs (96 atoms): 722 to 939 s each on 16 vCPUs (Intel Xeon).", "PBEsol stresses of the perfect crystal, for its volume, in our DFT code (6 atoms): 46 s on 8 vCPUs (AMD EPYC).", "PBEsol search for lower electronic states in our DFT code, 2 runs (96 atoms): 236 to 298 s each on 16 vCPUs (Intel Xeon 6975P-C).", "RPBE stresses of the perfect crystal, for its volume, in our DFT code (6 atoms): 32 s on 8 vCPUs (AMD EPYC).", "RPBE search for lower electronic states in our DFT code, 2 runs (96 atoms): 270 to 930 s each on 16 vCPUs (Intel Xeon, Intel Xeon 6975P-C).", "r²SCAN relaxation in our DFT code, 2 runs (192 atoms): 281 to 490 s each on 16 vCPUs (Intel Xeon 6975P-C).", "r²SCAN residual resistivity in our DFT code, 6 runs (96 to 192 atoms): 86 to 600 s each on 16 vCPUs (AMD EPYC 9R45, Intel Xeon, Intel Xeon 6975P-C, Intel Xeon Platinum 8259CL).", "PBEsol residual resistivity in our DFT code, 2 runs (192 atoms): 480 to 560 s each on 16 vCPUs (AMD EPYC 9755, Intel Xeon Platinum 8375C).", "RPBE residual resistivity in our DFT code, 2 runs (192 atoms): 400 to 429 s each on 16 vCPUs (Intel Xeon, Intel Xeon 6975P-C).", "LAK stresses of the perfect crystal, for its volume, in our DFT code (6 atoms): 49 s on 8 vCPUs (AMD EPYC).", "LAK residual resistivity in our DFT code, 2 runs (192 atoms): 465 to 476 s each on 16 vCPUs (Intel Xeon).", "r²SCAN single point on the perfect supercell in our DFT code, 2 runs (96 to 192 atoms): 23 to 41 s each on 16 vCPUs (AMD EPYC).", "PBEsol single point on the perfect supercell in our DFT code (192 atoms): 27 s on 16 vCPUs (AMD EPYC).", "RPBE single point on the perfect supercell in our DFT code (192 atoms): 26 s on 16 vCPUs (AMD EPYC).", "r²SCAN stresses of the perfect crystal, for its volume, in our DFT code (6 atoms): 47 s on 8 vCPUs (AMD EPYC)."]}